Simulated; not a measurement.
{"formula": "LiPuH2Cl8", "space_group": "P-1", "property": "band gap", "method": {"name": "HSE06, without phonons or spin–orbit coupling", "program": "dft", "known_error": "We have no test on such magnets, and in our tests on four magnetic dioxides of actinides HSE06 missed the measured gap by 0.3 eV on average."}, "notes": ["Whether the gap is direct is judged in the zone of the magnetic cell, which is twice as large as the crystal's primitive cell and folds its bands.", "Spin–orbit coupling, which is left out, splits a partly filled f shell, and may change this gap markedly.", "The remaining notes are on the crystal's structure and ground state.", "A partly filled 5f shell has several states in r²SCAN, and a calculation can end in one that is up to 0.1 eV per atom above the lowest, with another gap and another ranking of the magnetic orders.", "r²SCAN puts the filled 5f levels of plutonium too high and the empty ones too low, so the real gap may be much wider than r²SCAN's, as it was by 1.5 to 2 eV in our tests of three dioxides.", "r²SCAN+rVV10 can choose the wrong magnetic order, or give one to a crystal that really has none."], "caution": "The crystal's structure or ground state is in some doubt; see the notes after the results.", "structure": {"cell": {"a": 5.995, "b": 6.3, "c": 7.36, "alpha": 90.09, "beta": 89.85, "gamma": 90.28}, "sites": [["Li", "1a", 0, 0, 0], ["Pu", "1b", 0, 0, 0.5], ["H", "2i", 0.2731, 0.6491, 0.8265], ["Cl", "2i", 0.2312, 0.1688, 0.747], ["Cl", "2i", 0.2331, 0.1644, 0.252], ["Cl", "2i", 0.2514, 0.6845, 0.505], ["Cl", "2i", 0.2621, 0.6763, 1.0011]], "relaxed_in": "r²SCAN+rVV10", "starting_structure": "a calculated one from the Alexandria database"}, "values": {"band_gap_eV": 2.35, "gap_type": "indirect, but nearly direct", "least_direct_gap_eV": 2.37, "band_gap_with_spin_orbit_eV": null}, "ground_state": {"method": "r²SCAN+rVV10", "program": "dft", "energy_above_hull_meV_per_atom": 36, "band_gap_eV": 1.16, "band_gap_with_spin_orbit_eV": 1.2, "magnetic_order": "antiferromagnetic"}, "notes_on_the_results": {"notes": ["HSE06 with spin–orbit coupling isn't set up here for magnets. The change that the coupling makes in r²SCAN+rVV10 would leave a gap of 2.39 eV, but what it does to this partly filled shell there needn't hold in HSE06.", "The remaining notes are on the crystal's structure and ground state.", "The ground state's moments on plutonium are the spins alone, without the orbital moments that spin–orbit coupling brings. The real moments on plutonium, and their order, may be quite different, or they may vanish."]}, "run_times": {"this_property": ["HSE06 single point with band energies, 2 runs (24 atoms, 18 k-points, bands at 8 k-points, spin-polarised): 12 to 27 min each on 32 vCPUs (AMD EPYC).", "PBEsol+U single point, 2 runs (24 atoms, 6 k-points, spin-polarised): 16 s to 1.9 min each on 4 vCPUs (AMD EPYC).", "PBEsol+U search for the lowest filling of the orbitals (24 atoms, 6 k-points, spin-polarised, light settings): 2.8 min on 4 vCPUs (AMD EPYC).", "Together these used 21 vCPU-hours."]}}